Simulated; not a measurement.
{"formula": "RuAl2", "space_group": "Fddd", "property": "point defect", "of": {"defect": "Si on Al's site"}, "method": {"name": "r²SCAN supercell at one k-point, searched from several starting structures in PBEsol, corrected for its size, and set against HSE06's band edges", "program": "VASP 6.6.1, with our DFT code for the band edges and the permittivity, and pydefect 0.10.1 for the correction", "known_error": "Twenty donors' levels were 0.15 eV from measured ones on average, but the seven deeper than 0.1 eV were 0.4 off and the worst 1.4; formation energies were 0.5 eV off for Schottky and Frenkel pairs, nearly all in halides, and a like calculation of neutral oxygen vacancies was 0.8 eV off."}, "notes": ["Charges from +1 to −1 were calculated, in a supercell of 72 atoms whose images lie 9.9 Å apart. There, at one mean-value k-point, away from Γ, VASP relaxed ten defect structures with PBEsol, and then, with r²SCAN, the best at each charge that the defect held. A relaxation stops, often at its first step in the second functional, once it is predicted to gain under 4 meV more in the first or 8 meV in the second, and that gain is counted. One that runs out of steps may have up to 50 meV left. The size correction (after Kumagai and Oba) uses a static permittivity of 31 to 59 by axis.", "Only the nearest neighbours are listed, so longer bonds may be left out.", "The remaining notes are on the crystal's structure and ground state.", "In an intermetallic compound, boride, carbide or silicide of a transition metal, the gap in r²SCAN can be too wide as well as too narrow."], "caution": "Some of these results are doubtful; see the notes after them.", "structure": {"origin_choice": 2, "cell": {"a": 4.707, "b": 7.979, "c": 8.783}, "sites": [["Ru", "8a", 0.125, 0.125, 0.125], ["Al", "16f", 0.125, 0.454, 0.125]], "relaxed_in": "r²SCAN", "starting_structure": "a calculated one from the Materials Project"}, "values": {"host_band_gap_eV": 0.59, "stable_charges": [1, 0], "transition_levels": [{"charges": "+1/0", "above_valence_band_eV": 0.58, "below_conduction_band_eV": 0.01, "kind": "shallow donor"}], "formation_energy_with_fermi_level_at_valence_band_top_eV": {"+1": -0.07, "0": 0.51}, "formation_energy_with_fermi_level_in_mid_gap_eV": 0.22, "growth_for_these_energies": {"favours_the_defect": "most", "chemical_potentials_from_elements_at_0_K_eV": {"Si": 0.0, "Al": -0.3}, "in_equilibrium_with": ["solid RuSi₂ from the Materials Project"]}}, "ground_state": {"method": "r²SCAN", "program": "our DFT code", "energy_above_hull_meV_per_atom": 0, "magnetic_order": "none"}, "notes_on_the_results": {"notes": ["Aligned by the mean electrostatic potential, HSE06's valence-band top lies 0.25 eV below r²SCAN's, and its conduction-band bottom 0.16 eV above r²SCAN's, whose gap is 0.18 eV with the supercell's settings. Unless it is said below, a deep level stays put while those edges move, so its depth changes by that edge's shift.", "The level (+1/0) is shallow: no deeper state of its electron was found by a search that began in PBEsol, and a hydrogen-like model with a calculated band mass of 1.5 free-electron masses binds it by roughly 0.011 eV.", "At a charge of +1, it has 5 Ru at 2.51 to 2.67 Å and 5 Al at 2.58 to 2.71 Å, where Al had 5 Ru at 2.57 to 2.72 Å and 5 Al at 2.60 to 2.73 Å.", "This method can miss carriers that trap themselves on low-spin Co in its oxides, so it may miss one on Ru here, and a shallow level may in truth be deep. At a charge of −1 the extra electrons spread widely from each of the search's usual starting structures that settled in PBEsol, whose conduction band lies too low. So four distorted starting structures were relaxed again at a k-point where that band lies 0.10 eV higher. None gave a settled structure with those electrons localised in the gap. A DX centre isn't ruled out.", "With the Fermi level less than 0.07 eV above the valence-band top its energy is below zero, so it would form until it had pushed the Fermi level back."]}, "run_times": {"this_property": ["Our DFT code, r²SCAN single point (6 atoms, 5×5×5 k-mesh): 5 s on 4 vCPUs (AMD EPYC).", "Our DFT code, HSE06 single point with band energies (6 atoms, 180 k-points, bands at 7 k-points): 73 s on 16 vCPUs (AMD EPYC).", "Our DFT code, r²SCAN single point with band energies (6 atoms, 256 k-points, bands at 4 k-points): 7 s on 4 vCPUs (AMD EPYC).", "Our DFT code, r²SCAN DFPT Γ-point phonons, permittivity and Born charges with their ground state (6 atoms, 256 k-points, further k-points of its own for the field's response): 17 s on 16 vCPUs (AMD EPYC).", "pydefect, finite-size charge corrections, 9 runs: 1 to 3 s each on 4 vCPUs (AMD EPYC), summing to 21 s.", "Its runs, timed or not, include those on the perfect crystal, and any on an element, but not those behind its hull of competing phases."]}}